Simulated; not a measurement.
{"property": "XPS core-level shifts at a defect", "host": "monoclinic ZrO₂", "formula": "ZrO2", "space_group": "P2_1/c", "defect": "C on a site of O next to Y on a site of Zr", "symbol": "C_O–Y_Zr(-1)", "charge": -1, "series": ["Core-level shifts of C in monoclinic ZrO₂", "Core-level shifts of Y in monoclinic ZrO₂", "Core-level shifts of the host's atoms around a guest on a site of O next to Y on a site of Zr in monoclinic ZrO₂"], "method": "Every value is calculated by DFT, and not measured, in the plane-wave PAW program VASP 6.6.1. The cell has 144 sites, on a lattice from r²SCAN in our DFT code, with one mean-value k-point, a cutoff of 410 eV and the PAW files C, O, Y_sv and Zr_sv. The start is the lowest state of this charge in an earlier search of many sites, shapes and spins, in r²SCAN and HSE06. Its relaxation is in the meta-GGA r²SCAN, as a closed shell. That state's bonds, charges and core levels are used to choose at most three atoms, within 5.5 Å of the defect. On that structure, r²SCAN, the screened hybrid HSE06 and the GGA PBEsol give each one's binding energy as the difference of two total energies (ΔSCF), without and with a whole core hole. Its electron leaves the cell, the valence electrons relax, and the atoms and the other core electrons are held. The hole has no spin, and there is no spin–orbit coupling. Such an energy holds a constant of the PAW file, so only its shift is given, from a reference in the same supercell. Our own code aligns each cell with the perfect one by its far atoms' core levels, and takes out the potential of a charged defect's images, as Kumagai and Oba's point charges (Phys. Rev. B 89, 195205) in the crystal's calculated static permittivity. Bader charges are from critic2, with the smooth valence density summed in the whole density's basins, so they can differ from all-electron ones. The warm-ups start from neutral atoms' density, which in a charged cell draws a harmless warning from VASP's mixer (BRMIX).", "definitions": "A positive shift is to a higher binding energy. It's that between two peaks of one sample, with one Fermi level, in the limit of few defects. A defect that moves the Fermi level also moves all the peaks together, which isn't counted. A charged defect's own potential is counted, with no screening by free carriers or by a nearby defect of the other sign. The initial-state part is from the Kohn–Sham core level in the ground state, and the screening part is the rest, which is negative where the electrons screen the hole better than at the reference. The final state is the one that an SCF with a closed shell reached, and there are no satellites, widths or intensities. Few atoms lie beside a dilute defect, so a shift doesn't show that its peak could be seen. A small v is a vacancy.", "lab_check": "This method missed its lab check, whose mark was a mean miss of 25%. On 36 shifts of a host's atom with one or two known bonds changed, r²SCAN's mean miss was 0.63 eV, or 56% of the measured shifts' mean size (59% in HSE06 and 52% in PBEsol). Of the 34 that were measured at 0.3 eV or more, it gave 33 the right sign and 1 almost no shift, but it gave the smaller shift of Si–H in silicon the wrong sign. All are lines of O, C, Si, Ge or As, so no metal's line was checked, and none was measured at a lone defect in a bulk crystal. They are of the same bond at a surface, at an interface or in a film, where its strain, screening and charge differ. Our shift was too large in 13 of the 14 where our defect was charged (mostly O–H), and too small in 15 of the 22 where it was neutral. On 6 shifts between two forms of a guest, mostly in heavily doped or implanted samples, r²SCAN's mean miss was 2.55 eV (89%), with every sign right. Most of that miss is from two shifts in SiO₂ between forms of opposite charge, which it made about 2.5 times too large.", "known_error": "In our tests in r²SCAN, a cell about twice as large moved 35 shifts at 16 charged defects by a mean 0.02 eV (1.5% of their mean size) and at most 0.08, and 12 shifts at 6 neutral ones by a mean 0.04 eV (6%) and at most 0.15, at a deep defect in silicon. A cutoff of 600 eV with harder PAW files for the light elements moved 20 shifts by a mean 0.01 eV (0.7%). Like atoms' core levels in the perfect cells differ by up to 0.04 eV, and mostly by under 0.01, so a shift of under 0.1 eV means little. Searching 61 defects again, with three times the random moves, found a lower state at 7 of their 183 stable charges (4%).", "lines": [{"line": "C 1s", "atom": "C1", "which": "the defect's own C", "neighbours_in_r²SCAN": "1 O at 1.57 Å, 3 Zr at 2.09 to 2.32 Å and 1 Y at 2.44 Å", "Bader_charge_in_r²SCAN_e": -1.04, "against": "the line of C_i(+4) in the same crystal", "note": "With the hole in the reference the lowest empty level lies only 0.03 eV in r²SCAN and 0.03 eV in PBEsol above the highest filled one, at this k-point. So some charge may have fallen towards that hole, or another final state may lie close by, and this shift is less sure.", "shift_eV": {"r²SCAN": -9.61, "HSE06": -10.03, "PBEsol": -8.8}, "agreement_between_methods": "The three methods agree on the sign. They span 1.23 eV, or 13% of their mean size.", "parts_in_r²SCAN_eV": {"initial_state": -8.31, "screening": -1.3}, "alignment_and_images_included_in_r²SCAN_eV": -0.92, "reference_sites_in_r²SCAN": [{"neighbours": "3 O at 1.28 to 1.29 Å and 3 Zr at 2.48 to 2.87 Å", "Bader_charge_e": 2.27}]}, {"line": "Y 3d", "atom": "Y2", "which": "the defect's own Y", "neighbours_in_r²SCAN": "6 O at 2.19 to 2.37 Å and 1 C at 2.44 Å", "Bader_charge_in_r²SCAN_e": 2.19, "against": "the line of Y_Zr(-1) in the same crystal", "shift_eV": {"r²SCAN": 0.05, "HSE06": 0.06, "PBEsol": 0.02}, "agreement_between_methods": "The three methods agree that it's within 0.1 eV of zero. They span 0.04 eV.", "parts_in_r²SCAN_eV": {"initial_state": 0.28, "screening": -0.23}, "alignment_and_images_included_in_r²SCAN_eV": 0.0, "reference_sites_in_r²SCAN": [{"neighbours": "7 O at 2.17 to 2.36 Å", "Bader_charge_e": 2.23}]}, {"line": "O 1s", "atom": "O7", "which": "the O whose bonds the defect changes most, or one of several such, which is on or near a site of its own, 2.2 Å from the nearest part of the defect", "neighbours_in_r²SCAN": "2 Zr at 2.01 to 2.11 Å and 1 Y at 2.22 Å", "Bader_charge_in_r²SCAN_e": -1.31, "against": "the line of O on the same kind of site in the perfect crystal", "shift_eV": {"r²SCAN": -0.57, "HSE06": -0.6, "PBEsol": -0.54}, "shift_from_the_mean_line_of_all_its_sites_eV": {"r²SCAN": -0.79, "HSE06": -0.85, "PBEsol": -0.77}, "agreement_between_methods": "The three methods agree on the sign. They span 0.06 eV, or 11% of their mean size.", "parts_in_r²SCAN_eV": {"initial_state": -0.59, "screening": 0.02}, "alignment_and_images_included_in_r²SCAN_eV": -0.2, "reference_sites_in_r²SCAN": [{"share": 0.5, "neighbours": "4 Zr at 2.15 to 2.27 Å", "Bader_charge_e": -1.36, "shift_from_the_mean_eV": 0.22}, {"is_this_atom's": true, "share": 0.5, "neighbours": "3 Zr at 2.05 to 2.16 Å", "Bader_charge_e": -1.3, "shift_from_the_mean_eV": -0.22}]}], "structure_in_r²SCAN": {"shape": "One C lies 0.60 Å from a 4-fold site of O, with 1 O at 1.57 Å, 3 Zr at 2.09 to 2.32 Å and 1 Y at 2.44 Å. One Y lies on a 7-fold site of Zr, with 6 O at 2.19 to 2.37 Å and 1 C at 2.44 Å. Those two atoms are 2.44 Å apart. The site of O that holds C is of kind 1 of 2, which has 4 Zr at 2.15 to 2.27 Å in the perfect crystal.", "largest_force_eV_per_Å": 0.03, "triplet_above_the_closed_shell_at_this_structure_and_k_point_eV": 2.26, "nearest_and_most_shifted_atoms": {"columns": "atom, x, y and z (Å from the defect's middle), Bader charge (e), and initial-state shift (eV; C 1s, O 1s, Y 3d and Zr 3d) from its own site in the perfect crystal, or for one of the defect's own atoms from its reference", "rows": ["C1 -0.559 -0.763 -0.771 -1.04 -8.31", "Y2 0.559 0.763 0.771 +2.19 +0.28", "O3 -1.886 -1.228 -1.471 -1.16 +1.18", "Zr4 -1.658 -1.863 0.633 +2.48 -1.07", "Zr5 -1.103 0.598 -2.337 +2.51 -0.88", "O6 2.413 -0.327 1.194 -1.32 -0.46", "O7 1.878 2.410 0.074 -1.31 -0.59", "O8 -1.018 1.999 1.871 -1.37 -0.41", "Zr9 0.973 -2.185 -1.786 +2.58 -0.37", "O10 1.419 1.530 2.798 -1.30 -0.40", "O11 -0.512 -0.789 2.165 -1.36 -0.24", "O12 -0.507 2.059 -0.901 -1.36 -0.41", "O13 -0.509 -3.467 -0.737 -1.34 -0.38", "O14 0.458 -0.686 -3.295 -1.36 -0.29", "O15 -2.856 -0.299 1.212 -1.30 -0.23", "O16 1.813 -2.875 0.110 -1.31 -0.22"]}, "references": {"C_i(+4)": "One C lies between the sites, with 3 O at 1.28 to 1.29 Å and 3 Zr at 2.48 to 2.87 Å.", "Y_Zr(-1)": "One Y lies on a 7-fold site of Zr, with 7 O at 2.17 to 2.36 Å."}, "primitive_cell_Å": ["5.1534 0.0000 -0.0098", "0.0000 5.2249 0.0000", "-0.8617 0.0000 5.2606"], "supercell_matrix": [[-1, -2, -1], [1, -2, 1], [-2, 1, 1]], "nearest_image_Å": 12.5}, "run_times": ["r²SCAN relaxation in VASP, with core levels and a triplet's single point, 3 runs (144 to 145 atoms): 816 to 2,514 s each on 16 vCPUs (AMD EPYC, Intel Xeon).", "r²SCAN relaxation of the perfect cell in VASP, with core levels and Bader charges (144 atoms): 405 s on 16 vCPUs (AMD EPYC).", "r²SCAN single point in VASP, and its Bader charges in critic2, 4 runs (144 to 145 atoms): 234 to 344 s each on 16 vCPUs (AMD EPYC).", "r²SCAN single points without a core hole and with each, in VASP, from a semilocal warm-up, 4 runs (144 to 145 atoms): 598 to 933 s each on 16 vCPUs (AMD EPYC, Intel Xeon).", "HSE06 single point without a core hole, in VASP, from a semilocal warm-up, 4 runs (144 to 145 atoms): 1,072 to 1,571 s each on 16 vCPUs (AMD EPYC, Intel Xeon).", "HSE06 single point with a core hole, in VASP, from a semilocal warm-up, 7 runs (144 to 145 atoms): 940 to 1,860 s each on 16 vCPUs (AMD EPYC, Intel Xeon).", "PBEsol single points without a core hole and with each, in VASP, from a semilocal warm-up, 4 runs (144 to 145 atoms): 471 to 879 s each on 16 vCPUs (AMD EPYC, Intel Xeon).", "PBEsol single point without a core hole, in VASP, from a semilocal warm-up (144 atoms): 140 s on 16 vCPUs (AMD EPYC)."]}